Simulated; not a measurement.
{"property": "adsorption energy beyond DFT", "adsorbate": "HF", "adsorbate_name": "hydrogen fluoride", "adsorbate_formula": "HF", "surface": "a free monolayer of WSe₂", "series": ["Adsorption of the hydrides of C, N, O and F on a free monolayer of WSe₂, changing the element", "Adsorption of the hydrogen halides on a free monolayer of WSe₂, changing the halogen", "Adsorption of fluorinating gases on a free monolayer of WSe₂, changing the gas", "Adsorption of HF on layered materials, changing the material"], "definition": "The energy of the slab with one adsorbate, less those of the relaxed clean slab and the free adsorbate, so that a negative one means binding. It has no zero-point, thermal or spin–orbit term.", "slab": "The sheet has the bulk crystal's lattice, and one atom is held so that it can't drift. Its cell has 32 Se and 16 W, and one adsorbate on one side, which is 0.66 per nm².", "structures": "A value beyond DFT is from single points on r²SCAN+rVV10's lattice and structures, and not at its own minimum. The structure with the adsorbate is the lowest found in which it stays whole, from poses that learned potentials proposed. No atom of it is within bonding distance of the surface. It donates 1 hydrogen bond.", "methods": {"RPA": "Exact exchange and the RPA's correlation on PBEsol's orbitals, with PAW, cutoffs of 570 eV for the orbitals and 200 eV for the response, and the DFT code's own corrections for that cutoff and for the mesh. It takes the whole slab, without spin, in a cell 18 Å high, with the k-point (0.5, 0.5), and the free adsorbate in a box. rSE adds renormalised single excitations.", "the functionals": "Plane-wave PAW DFT, with a dipole correction and Gaussian smearing of 0.01 eV, extrapolated to none. r²SCAN+rVV10 relaxed the slabs at a cutoff of 570 eV with a shifted 2×2 mesh. rev-vdW-DF2, RPBE-D3, HSE06-D3 and ωB97M-V are self-consistent single points on those structures, at 510 eV (570 for ωB97M-V). D3 is the dftd3 library's, with zero damping for RPBE and Becke–Johnson damping for HSE06. The free adsorbate is in a box, at Γ. The DFT code's cutoffs are the middle of a smooth edge, and its single points have its search for lower electronic states. The slab's runs have no spin, and that with the adsorbate was tested for a magnetic state."}, "known_errors": {"beyond DFT": "This sort of face and adsorbate is unchecked against measurements. In 76 adsorptions on covalent faces, mostly weak ones (with a median of 0.4 eV), correcting a cluster to CCSD(T) moved RPA+rSE by 0.03 eV (6%) on average, and the RPA alone lay 0.09 eV (17%) from the result. In tests of convergence alone, a finer mesh or a higher response cutoff moved the RPA by 0.01 eV (1%) on average.", "the functionals": "Against 9 measured energies of hydrocarbons, N₂ and CO on graphite or graphene, r²SCAN+rVV10 passed our check. It missed them by 0.01 eV on average (3% of their mean), and changes between like cases by 0.02 eV (7%). The other methods' errors in the energies were 6% in rev-vdW-DF2 and 6% in RPBE-D3. None of those adsorbates had F, so this case counts as unchecked. In 76 adsorptions of molecules on silicon and, less often, its oxide and nitride, mostly weak ones, the mean differences from our values corrected to CCSD(T) were 8% (0.05 eV) for r²SCAN+rVV10, 10% for rev-vdW-DF2, 12% for ωB97M-V, 15% for RPBE-D3 and 17% for HSE06-D3. In 70 random cases, two searches that were at least as thorough as this one differed by over 0.05 eV in five (by up to 1.2 eV, or about 50%), and in a sixth only one of them found a minimum with the molecule whole. So a lower structure is missed in a few per cent or more. In 25 cases, 1.3 to 2 times the area moved the energy by 0.02 eV on average (1%), and 0.19 at most. In 27 cases on nine crystalline faces, a slab half as thick again moved it by 0.01 eV on average (1%) and 0.08 at most, but on rutile TiO₂(110) the thickness moved it by up to 0.3 eV (12%)."}, "doubts": ["Some of these results are doubtful; see the notes after them."], "adsorption_energy_eV": {"RPA+rSE": -0.12, "RPA": -0.07, "r²SCAN+rVV10": -0.16, "rev-vdW-DF2": -0.14, "RPBE-D3": -0.15, "HSE06-D3": -0.17, "ωB97M-V": -0.13}, "agreement": "All the methods agree on the sign.", "parts_of_RPA+rSE_eV": {"without_correlation": 0.16, "RPA_correlation": -0.23, "single_excitations": -0.05}, "structure": {"about": "In Å, from the slab's nearest atom, with z along the outward normal.", "cell_ang": [[13.2, 0.0, 0.0], [-6.6, 11.431, 0.0], [0.0, 0.0, 20.0]], "adsorbate": ["F -1.36 0.73 2.93", "H -0.81 0.43 2.24"], "nearest_atoms_of_the_slab": ["Se 0.00 0.00 0.00", "Se -3.30 0.00 0.02", "Se -1.65 2.86 0.02", "W -1.66 0.96 -1.65", "Se -1.65 -2.86 0.02", "Se 1.65 2.86 0.02", "W 0.00 -1.91 -1.65", "W 1.66 0.96 -1.65", "Se 1.65 -2.86 0.02", "Se 3.30 0.00 0.02"]}, "notes_on_the_results": {"doubts": ["Single excitations make 45% or more of RPA+rSE's value, and in such cases it has mostly bound more strongly than CCSD(T), by about a quarter."]}, "run_times": ["the RPA on PBEsol's orbitals, in the DFT code, 2 runs (48 to 50 atoms): 45 to 51 s each on one H200.", "the RPA on PBEsol's orbitals, in the DFT code (2 atoms): 12 s on one H100."]}